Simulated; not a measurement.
{"formula": "AgCuGeF6", "space_group": "P-31c", "property": "phonon spectrum", "method": {"name": "harmonic phonons by finite displacements in r²SCAN", "program": "Our DFT code for the forces and phonopy 4.13 for the interpolation, with our own scripts for the force constants and sums", "known_error": "In our tests of r²SCAN, 11 of 136 crystals with a measured structure had an imaginary mode, and in 7 crystals whose lowest mode was at 20i to 73i cm⁻¹, VASP's lay within 9 cm⁻¹ of it."}, "notes": ["The force constants are from frozen waves at 4 distinct wavevectors, on a superlattice that is at least 10 Å across. The softest waves were calculated again with more k-points.", "The electrons are smeared by 0.15 eV, which weakens any anomaly that comes from the Fermi surface.", "The zone's boundary is listed only where a wave doubles the cell.", "In a metal an imaginary mode can depend on the functional: in our test on a compound without moments, one of about 70i cm⁻¹ in r²SCAN was a real 75 in PBEsol.", "The k-points can move a metal's low modes far: in our tests a denser mesh raised one by half in one metal, and made a large imaginary one real in another.", "The dispersion's lines are in the reciprocal axes of the conventional cell, and run from Γ up to the wave that doubles the primitive cell. A point with * is interpolated, which is least sure for the lowest branches, and can make a real mode imaginary.", "A negative frequency is an imaginary one.", "The remaining notes are on the crystal's structure and ground state.", "r²SCAN puts Cu's and Ag's filled d levels too high, so such a compound's gap is typically 1 to 2 eV too narrow, and can close."], "caution": "Some of these results are doubtful; see the notes after them.", "values": {"has_imaginary_modes": true, "most_imaginary_frequency_cm-1": -45, "most_imaginary_at": "Γ", "highest_frequency_cm-1": 609, "optical_frequencies_at_gamma_cm-1": [-45, -45, -21, -21, -15, 32, 48, 48, 62, 63, 77, 77, 87, 96, 96, 154, 154, 156, 156, 158, 168, 181, 181, 182, 182, 231, 240, 303, 303, 304, 304, 319, 333, 337, 337, 339, 339, 342, 342, 451, 451, 459, 459, 561, 568, 568, 573, 573, 584, 586, 609], "frequencies_at_zone_boundary_cm-1": {"A": [-36, -36, -36, -36, 28, 28, 30, 30, 30, 30, 45, 45, 74, 74, 89, 89, 89, 89, 156, 156, 156, 156, 164, 164, 181, 181, 181, 181, 236, 236, 303, 303, 303, 303, 328, 328, 338, 338, 338, 338, 341, 341, 455, 455, 455, 455, 571, 571, 571, 571, 577, 577, 596, 596], "M": [-25, -19, -18, -11, 21, 27, 31, 50, 51, 59, 60, 66, 77, 82, 90, 96, 103, 117, 123, 124, 136, 147, 151, 163, 197, 199, 206, 211, 221, 227, 307, 307, 312, 315, 317, 322, 322, 324, 336, 340, 357, 358, 459, 463, 464, 478, 555, 564, 577, 580, 582, 583, 585, 602], "L": [-24, -24, -13, -13, 28, 28, 39, 39, 50, 50, 65, 65, 82, 82, 92, 92, 109, 109, 126, 126, 141, 141, 157, 157, 197, 197, 209, 209, 224, 224, 307, 307, 314, 314, 319, 319, 322, 322, 338, 338, 358, 358, 456, 456, 478, 478, 558, 558, 575, 575, 584, 584, 596, 596]}, "dispersion_cm-1": {"(ζ, 0, 0)": {"ζ = 0": [-45, -45, -21, -21, -15, 0, 0, 0, 32, 48, 48, 62, 63, 77, 77, 87, 97, 97, 154, 154, 156, 156, 158, 168, 181, 181, 182, 182, 231, 240, 303, 303, 304, 304, 319, 333, 337, 337, 339, 339, 342, 342, 451, 451, 459, 459, 561, 568, 568, 573, 573, 584, 586, 609], "ζ = 1/4*": [-35, -33, -21, 15, 16, 20, 31, 32, 48, 52, 56, 69, 70, 81, 83, 87, 93, 105, 127, 139, 150, 154, 159, 162, 187, 193, 195, 201, 226, 233, 304, 306, 308, 311, 319, 320, 330, 332, 338, 340, 350, 353, 454, 457, 462, 467, 557, 571, 573, 576, 578, 586, 592, 595], "ζ = 1/2": [-25, -19, -18, -11, 21, 27, 31, 50, 51, 59, 60, 66, 77, 82, 90, 96, 103, 117, 123, 124, 136, 147, 151, 163, 197, 199, 206, 211, 221, 227, 307, 307, 312, 315, 317, 322, 322, 324, 336, 340, 357, 358, 459, 463, 464, 478, 555, 564, 577, 580, 582, 583, 585, 602]}, "(ζ, ζ, 0)": {"ζ = 0": [-45, -45, -21, -21, -15, 0, 0, 0, 32, 48, 48, 62, 63, 77, 77, 87, 97, 97, 154, 154, 156, 156, 158, 168, 181, 181, 182, 182, 231, 240, 303, 303, 304, 304, 319, 333, 337, 337, 339, 339, 342, 342, 451, 451, 459, 459, 561, 568, 568, 573, 573, 584, 586, 609], "ζ = 1/3*": [-26, -12, -12, -9, 22, 22, 44, 44, 47, 71, 71, 71, 79, 79, 81, 90, 113, 113, 130, 130, 141, 141, 146, 151, 206, 207, 207, 209, 220, 220, 304, 304, 310, 310, 317, 324, 329, 329, 333, 334, 361, 361, 462, 462, 468, 480, 556, 556, 582, 582, 582, 584, 584, 601], "ζ = 1/2": [-25, -19, -18, -11, 21, 27, 31, 50, 51, 59, 60, 66, 77, 82, 90, 96, 103, 117, 123, 124, 136, 147, 151, 163, 197, 199, 206, 211, 221, 227, 307, 307, 312, 315, 317, 322, 322, 324, 336, 340, 357, 358, 459, 463, 464, 478, 555, 564, 577, 580, 582, 583, 585, 602]}, "(0, 0, ζ)": {"ζ = 0": [-45, -45, -21, -21, -15, 0, 0, 0, 32, 48, 48, 62, 63, 77, 77, 87, 97, 97, 154, 154, 156, 156, 158, 168, 181, 181, 182, 182, 231, 240, 303, 303, 304, 304, 319, 333, 337, 337, 339, 339, 342, 342, 451, 451, 459, 459, 561, 568, 568, 573, 573, 584, 586, 609], "ζ = 1/4*": [-43, -43, -27, -27, 15, 16, 16, 24, 32, 43, 43, 59, 65, 82, 82, 83, 95, 95, 154, 154, 156, 156, 160, 167, 181, 181, 182, 182, 232, 239, 303, 303, 304, 304, 322, 332, 337, 337, 339, 339, 341, 342, 452, 452, 458, 458, 567, 569, 569, 572, 572, 583, 588, 605], "ζ = 1/2": [-36, -36, -36, -36, 28, 28, 30, 30, 30, 30, 45, 45, 74, 74, 89, 89, 89, 89, 156, 156, 156, 156, 164, 164, 181, 181, 181, 181, 236, 236, 303, 303, 303, 303, 328, 328, 338, 338, 338, 338, 341, 341, 455, 455, 455, 455, 571, 571, 571, 571, 577, 577, 596, 596]}}, "density_of_states": {"bin_width_cm-1": 40, "percent_of_modes": [7, 11, 9, 10, 5, 7, 0, 10, 12, 0, 0, 7, 0, 2, 13, 1], "percent_imaginary": 6.7}, "mean_frequency_cm-1": null, "zero_point_energy_meV_per_atom": null, "vibrational_entropy_J_per_K_mol_atoms": null, "isochoric_heat_capacity_J_per_K_mol_atoms": null}, "structure": {"cell": {"a": 5.477, "c": 9.593}, "sites": [["Ag", "2b", 0, 0, 0], ["Cu", "2c", "1/3", "2/3", 0.25], ["Ge", "2d", "2/3", "1/3", 0.25], ["F", "12i", 0.0566, 0.3994, 0.6431]], "relaxed_in": "r²SCAN", "starting_structure": "a calculated one from the Alexandria database"}, "ground_state": {"method": "r²SCAN", "program": "our DFT code", "energy_above_hull_meV_per_atom": 99, "magnetic_order": "none"}, "notes_on_the_results": {"notes": ["There are imaginary modes at 4 of the 4 wavevectors that were calculated. The lowest calculated mode is 45i cm⁻¹ at Γ. It has 91% of its kinetic energy on F. F moves furthest. So the crystal, as calculated, would distort at 0 K, unless zero-point motion prevents it. Heat can make such a structure stable, which harmonic phonons can't show.", "The sums over the modes don't count as values, since they need every mode to be real. With every imaginary mode, which is 6.7% of all, taken as a real one of the same size, the sums over the zone give a mean frequency of 250 cm⁻¹, a zero-point energy of 46.5 meV per atom, and at 298 K an entropy of 32.9 and a heat capacity of 21.2 J/(K·mol of atoms). The lowest gap in the spectrum runs from 167 to 180 cm⁻¹.", "It's calculated as a metal, without LO–TO splitting, so if the real crystal has a gap, the top of each band of modes may be too low."]}, "run_times": {"this_property": ["Our DFT code, r²SCAN single point (18 atoms, 192 k-points): 24 s on 4 vCPUs (AMD EPYC).", "Our DFT code, r²SCAN single point, 95 runs: from 17 s (18 atoms, 192 k-points) to 1.8 min (36 atoms, 216 k-points) on 16 vCPUs, summing to 92 min.", "phonopy, phonon spectrum and thermal properties from given force constants (18 atoms): 3 s on 4 vCPUs (AMD EPYC).", "phonopy, phonon density of states from given force constants (18 atoms): 2 s on 4 vCPUs (AMD EPYC).", "phonopy, phonon dispersion from given force constants (18 atoms): 2 s on 4 vCPUs (AMD EPYC).", "Together these used 25 vCPU-hours."]}}